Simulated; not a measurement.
{"material": "amorphous Sn₇₄Si₂₆ oxide", "nominal_atomic_percent": {"O": 66.67, "Si": 8.67, "Sn": 24.67}, "how_its_cells_were_made": "The learned potential PET-MAD-S 1.6 cooled 6 melts of about 102 atoms (starting temperature 3300 to 4100 K) at 73 to 90 K/ps, with its pressure corrected to DFT's, to 45% of their starting temperature, and then to 300 K in a few ps. VASP, in r²SCAN+rVV10 without spin, then relaxed each glass's atoms and volume at 0 K. Springs kept the hot anions from pairing. So fast a quench leaves more disorder than a real glass has, and the composition may really crystallise or unmix.", "cell": "Number 2 of 6. One cell's values scatter about the glass's.", "atoms_in_the_cell": {"O": 68, "Si": 9, "Sn": 25}, "structure": {"method": "A learned potential's quench, last relaxed in r²SCAN+rVV10 by our DFT code.", "cubic_cell_side_angstrom": 10.836, "positions_angstrom": {"O": [[5.69, 1.28, 0.53], [0.16, 4.35, 8.07], [7.82, 5.48, 5.06], [3.99, 6.76, 10.68], [1.59, 4.97, 10.23], [7.7, 3.02, 0.46], [8.63, 0.1, 9.72], [2.24, 2.21, 0.35], [9.37, 2.14, 7.76], [0.73, 1.37, 8.16], [4.94, 10.75, 3.06], [2.09, 10.68, 6.66], [2.69, 3.66, 6.53], [0.88, 0.01, 10.28], [10.56, 7.5, 9.47], [10.23, 0.88, 1.31], [9.57, 9.81, 3.12], [3.91, 0.01, 8.99], [8.16, 5.34, 2.15], [7.83, 10.55, 1.36], [2.58, 5.7, 7.86], [1.12, 9.31, 2.44], [8.86, 3.02, 3.07], [1.83, 8.66, 8.11], [5.26, 5.14, 3.6], [6.82, 6.49, 8.94], [0.26, 9.28, 5.01], [0.19, 4.1, 2.35], [2.04, 5.06, 4.44], [10.37, 4.53, 5.18], [1.76, 8.25, 10.75], [8.81, 6.29, 7.3], [7.27, 10.71, 4.03], [0.11, 6.64, 1.14], [2.94, 4.9, 1.79], [4.76, 9.39, 6.35], [3.27, 7.38, 5.85], [6.27, 2.65, 2.7], [8.49, 8.37, 5.44], [3.1, 10.51, 1.22], [2.78, 9.94, 4.48], [1.24, 1.46, 3.34], [4.85, 4.73, 6.6], [3.95, 3.74, 9.05], [7.65, 7.89, 2.7], [6.7, 2.83, 5.26], [3.78, 2.43, 4.06], [6.12, 6.46, 1.0], [8.26, 7.35, 0.18], [0.52, 6.9, 6.26], [5.84, 9.25, 0.51], [10.06, 9.14, 0.66], [10.6, 2.95, 10.49], [5.94, 7.13, 6.18], [9.62, 5.04, 10.24], [10.6, 7.18, 3.62], [2.69, 7.23, 2.74], [5.13, 3.88, 0.71], [4.36, 7.6, 8.31], [9.46, 1.49, 5.28], [4.92, 8.15, 2.82], [10.05, 10.59, 6.91], [7.15, 0.35, 6.51], [6.26, 1.39, 8.67], [6.35, 9.45, 8.87], [4.53, 1.13, 6.02], [7.26, 4.01, 7.91], [0.87, 2.1, 5.78]], "Si": [[7.62, 6.79, 1.54], [6.19, 2.71, 1.03], [0.19, 4.35, 9.65], [0.01, 8.83, 3.49], [0.18, 7.92, 0.17], [4.61, 7.84, 6.66], [10.5, 1.33, 6.75], [9.41, 10.31, 1.55], [3.62, 4.42, 7.67]], "Sn": [[7.23, 4.14, 3.73], [2.52, 7.14, 9.3], [4.4, 6.32, 1.99], [2.04, 10.65, 8.68], [5.67, 7.78, 9.97], [9.32, 3.87, 1.21], [10.17, 1.2, 9.63], [1.08, 4.98, 6.4], [3.23, 9.26, 2.69], [6.75, 0.03, 10.3], [9.5, 6.7, 5.39], [6.86, 5.63, 6.96], [3.24, 3.81, 0.09], [7.44, 2.22, 7.23], [1.22, 5.85, 2.6], [1.82, 8.73, 6.06], [3.86, 4.28, 4.76], [2.59, 1.03, 5.09], [8.69, 10.31, 5.43], [10.61, 2.76, 4.07], [1.47, 0.73, 1.37], [8.82, 6.62, 9.26], [5.31, 10.79, 7.57], [6.46, 9.5, 2.53], [5.73, 1.25, 4.32]]}}, "density": {"method": "The volume that VASP's r²SCAN+rVV10 gave after the learned potential's quench.", "known_error": "It was 4% from the measured density (root mean square) in 45 oxide glasses and dense films.", "g_per_cm3": 5.62}, "thermal_conductivity": {"method": "Calculated by the harmonic theory of Allen and Feldman, in r²SCAN+rVV10 without spin, by our plane-wave PAW DFT code. That relaxed the cell's atoms again at its volume, to 0.003 eV/Å, and found its force constants by perturbation theory, at 500 eV and Γ. They were interpolated to 4×4×4 wavevectors, with the long-ranged forces of the Born charges. A mode's diffusivity sums its couplings to the others by the heat flux, and we gave that sum's delta function a Gaussian's standard deviation of 1.2 meV, which is four spacings of the lower half of the modes. The modes have Bose–Einstein statistics, and the structure is frozen at every temperature. Anharmonicity, the long free paths of sound waves, any electrons' heat and a film's interfaces are left out.", "known_error": "It usually reads low, and it failed its check on films. For about 55 bulk oxide glasses at room temperature, it gave a median 0.8 of the measured value, and 0.65 to 1.1 for eight in ten. About a quarter of those were measured as diffusivities, which we multiplied by our own heat capacities. For 19 oxide and nitride films the median was 0.8 too, but that range was 0.5 to 1.6, and it predicted the changes between one laboratory's films no better than assuming none. In–Zn and In–Ga–Zn oxides read 0.45 to 0.75, and no oxide of Hf or Zr could be checked. Other temperatures are nearly unchecked, and the cold values can be much lower still, as Si₃N₄'s was at 100 K.", "at_300_k_w_per_m_k": 0.716, "along_x_y_and_z_at_300_k_w_per_m_k": [0.772, 0.663, 0.714], "by_temperature_w_per_m_k": {"100 K": 0.392, "150 K": 0.522, "200 K": 0.611, "250 K": 0.673, "300 K": 0.716, "400 K": 0.771, "500 K": 0.802, "600 K": 0.821}}, "dielectric_response": {"method": "Perturbation theory in r²SCAN+rVV10 by our DFT code, on a shifted 2×2×2 mesh, with the ions' part from the harmonic modes at Γ. One soft mode can dominate that part in a cell.", "known_error": "These weren't themselves checked against measurements. In 356 oxide cells both constants were a median 2% above those of a method in VASP, whose static constant erred by about 25% against measured oxides. That one was 1.6 to 1.8 times too high for five of nine films with much La or Zr, and only 0.4 to 0.6 of the four highest measured constants, those of Nb₂O₅, SrTa₂O₆, LaLuO₃ and a bismuth borate.", "electronic_dielectric_constant": 3.83, "static_dielectric_constant": 12.6, "mean_born_charges_e": {"O": -1.95, "Si": 3.34, "Sn": 4.12}}, "run_times": ["r²SCAN+rVV10 relaxation, perturbation theory with a field and Allen–Feldman sums in our DFT code (102 atoms): 615 s on 16 vCPUs (AMD EPYC)."]}